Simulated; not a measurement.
{"formula": "BaSr4Au2O8", "space_group": "I4/mmm", "property": "electronic permittivity and Born charges", "method": {"name": "HSE06 perturbation theory, with the ions held, on the structure from r²SCAN", "program": "dft", "known_error": "In our tests of HSE06 on 19 crystals without moments, the electronic permittivity was typically 2% from the measured one, and at worst 35% too low."}, "notes": ["The indices and the reflectance, at normal incidence, hold well below the gap and above the vibrations, and the polarisability is by Clausius and Mossotti's relation. A single permittivity is a mean over directions, and the single index and the reflectance follow from the mean electronic permittivity. The principal indices are listed lowest first, and the birefringence is their spread.", "Tensors have x along a and y in the plane of a and b, and a Born tensor is that of the atom at its site's listed position, with a row for each direction of the field.", "The structure's stability wasn't tested in HSE06.", "The values leave out spin–orbit coupling.", "The remaining notes are on the crystal's structure and ground state.", "In our tests on compounds of Rh, Ir, Pd, Pt or Au with oxygen or a halogen, the gap in r²SCAN was typically 30 to 50% narrower than HSE06's, which may itself be too wide."], "structure": {"cell": {"a": 8.434, "c": 6.584}, "sites": [["Ba", "2a", 0, 0, 0], ["Sr", "8h", 0.2784, 0.2784, 0], ["Au", "4d", 0, 0.5, 0.25], ["O", "16n", 0, 0.2603, 0.2432]], "relaxed_in": "r²SCAN", "starting_structure": "a calculated one, made by putting other elements into a structure from the Materials Project or the Crystallography Open Database and relaxing it with the learned potential PET-OMat"}, "values": {"electronic_permittivity": 4.12, "refractive_index": 2.03, "principal_refractive_indices": [1.91, 2.087, 2.087], "birefringence": 0.177, "reflectance_below_the_gap": 0.115, "electronic_polarisability_Å3_per_formula_unit": 28.5, "electronic_permittivity_tensor": [[4.35, 0, 0], [0, 4.35, 0], [0, 0, 3.65]], "born_charges_e": [{"site": "Ba", "mean": 3.25, "tensor": [[3.55, 0, 0], [0, 3.55, 0], [0, 0, 2.66]]}, {"site": "Sr", "mean": 2.53, "tensor": [[2.45, -0.91, 0], [-0.91, 2.45, 0], [0, 0, 2.69]]}, {"site": "Au", "mean": 1.5, "tensor": [[2.29, 0, 0], [0, 2.29, 0], [0, 0, -0.09]]}, {"site": "O", "mean": -2.05, "tensor": [[-1.65, 0, 0], [0, -2.83, -0.21], [0, -0.13, -1.66]]}]}, "ground_state": {"method": "r²SCAN", "program": "dft", "energy_above_hull_meV_per_atom": 0, "magnetic_order": "none"}, "run_times": {"this_property": ["HSE06 single point (15 atoms, 3×3×3 k-mesh): 12 s on 16 vCPUs (AMD EPYC).", "HSE06 DFPT permittivity and Born charges with their ground state (15 atoms, 3×3×3 k-mesh, further k-points of its own for the field's response): 47 s on 16 vCPUs (AMD EPYC).", "Together these used 16 vCPU-minutes."]}}